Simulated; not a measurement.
{"material": "amorphous SiO₂/largely crystalline HfO₂ with an oxide layer of 75% W and 25% Yb", "family": "dipole layers between amorphous silica and largely crystalline hafnia", "design": {"dopant": "W", "codopant": "Yb", "share": 25}, "added_cations_1e14_per_cm2": {"W": 5.44, "Yb": 1.81}, "method": "Learned potentials made this structure. NEP89 quenched the two films, and PET-MAD relaxed them, and then, with every mass set to 25 u, melted the middle of the stack at 5000 K, held it at 3200 K for 4.5 ps, cooled it to 1400 K in 9 ps and then to 100 K, and relaxed it. r²SCAN in VASP at 420 eV (PAW, Γ point, dipole correction) then relaxed it for up to 12 steps, towards 0.12 eV/Å. Atoms tagged 0 stayed where the potentials put them, and those tagged 2 moved as one body. A threshold shift is the vacuum step of a blank, which is the same stack with a layer of HfO₂, less this stack's. The learned potential is poor for open 4f shells, so it melted Lu in place of Yb, and only the DFT relaxation tells the two apart. There Yb is trivalent, with its 4f electrons held in the core, so their levels are left out of the gap. Our DFT code has no PAW file of Eu, Gd or Yb with 4f in the core, so VASP calculated these cells. The undoped ones are our DFT code's.", "check_against_measurements": "This method missed its check: for six elements, differences between mean shifts were 0.32 V off, where 0.25 was allowed and predicting no change gives 0.44. That supports a large change's direction, and not its size. The other quantities are unchecked. No measured shift was compared for W. No measured shift was compared for Yb.", "limits": "There is no silicon channel, gate metal or fixed charge, and the layer was put at the interface by hand. The potentials have no explicit long-range electrostatics. PET-MAD's energies favour large dipoles more than r²SCAN's do, so it probably exaggerates differences between layers. The slab's free faces can set its gap. The melt's height is fixed by an assumed volume for each oxide, which the added thickness mostly repeats.", "note": "This is one small glass. Its step scatters from glass to glass by 0.6 to 1.2 V, depending on the layer, so only the mean of many is a prediction. A state's shares are of its weight inside VASP's PAW spheres, and another division would give other shares.", "zero_of_the_shifts": "The blank only adds HfO₂ to HfO₂, which should shift nothing, yet its vacuum step lies 0.26 ± 0.05 V from that of the stack with no layer, for an unknown cause. So the zero of these shifts is unsure by about that much, and those from the blank were mostly more negative than the measured ones. This layer's mean shift is negative from the blank and positive from the stack with no layer, so the calculation doesn't show which way it moves a threshold.", "threshold_shift_of_all_cells_V": {"mean": -0.183, "standard_error": 0.09, "cells": 126, "mean_from_the_stack_with_no_layer": 0.083}, "r2SCAN": {"vacuum_step_hafnia_less_silica_eV": -0.822, "slab_gap_eV": 2.74, "highest_filled_state_shares": {"O": 0.94, "Si": 0.0, "Hf": 0.05, "W": 0.0, "Yb": 0.01}, "lowest_empty_state_shares": {"O": 0.21, "Si": 0.01, "Hf": 0.0, "W": 0.78, "Yb": 0.0}, "threshold_shift_V": 0.054, "largest_force_left_eV_per_angstrom": 0.282, "dopants": {"W": {"effective_coordination_number": 4.36, "oxygen_bond_angstrom": 1.833, "share_of_its_oxygens_on_Si": 0.15, "share_of_its_oxygens_on_Hf": 0.5}, "Yb": {"effective_coordination_number": 5.8, "oxygen_bond_angstrom": 2.216, "share_of_its_oxygens_on_Si": 0.0, "share_of_its_oxygens_on_Hf": 0.85}}, "Si_O_Si_bridges": 46, "oxygens_on_one_Si": 4, "O_O_bonds": 0}, "structure_from_the_learned_potentials": {"cell_angstrom": [10.5, 10.5, 31.0], "elements": "O Si Si O O Si Si O O Si O O O O O O Si Si O O O O O Si O O O O O Si O O Si Si Si O O O O O Si O Si O O Si O Si O O O O O O Si Si Si O Si O Si O O O O O Si Si Si O O O O O Hf O O O O O Hf O Hf O Hf O O O O Hf O O O O O Hf O Hf Hf O Hf O O Hf Hf O O O O Hf O O Hf O O Hf Hf O Hf Hf O Hf Hf O O O Hf O O O O Hf O Hf O O Hf Hf O O O O O O O W W O W Yb W O O O O W O O O O W O O O O O O O O O Yb O O", "tags": "10001001011011011111001100001111101001110010110010011001110010110010011122221221212122121122222112222121121211221221121211111121211221122211111111111111111111111111111111111", "positions_angstrom": [[0.328, 4.594, 10.049], [0.858, 0.258, 6.883], [0.683, 7.931, 6.535], [0.767, 7.976, 8.165], [5.876, 2.921, 12.374], [5.648, 7.048, 6.79], [1.409, 3.101, 6.948], [3.881, 6.219, 12.81], [6.904, 7.275, 5.737], [2.55, 1.648, 12.121], [10.409, 9.351, 12.383], [8.52, 2.298, 8.41], [3.98, 1.513, 11.382], [6.128, 0.179, 12.162], [2.857, 6.079, 8.255], [2.152, 0.161, 12.639], [2.283, 6.402, 12.622], [5.58, 1.573, 11.518], [9.971, 7.078, 11.136], [1.848, 9.047, 10.569], [10.346, 3.455, 6.69], [1.143, 9.414, 6.001], [2.561, 2.687, 13.38], [9.493, 8.633, 11.263], [4.306, 6.373, 6.134], [8.108, 4.556, 7.189], [7.948, 8.412, 7.822], [8.141, 2.042, 5.937], [5.447, 8.174, 11.943], [7.636, 2.568, 9.752], [8.993, 4.816, 11.768], [2.041, 6.381, 10.992], [4.993, 6.659, 11.724], [8.178, 8.204, 6.201], [6.478, 9.285, 11.422], [1.36, 10.481, 8.406], [1.685, 6.778, 6.007], [1.5, 2.259, 11.024], [7.97, 8.758, 11.765], [1.956, 7.94, 13.036], [8.206, 0.493, 6.491], [6.148, 6.028, 7.938], [9.15, 3.32, 12.352], [6.993, 0.261, 7.586], [1.135, 3.305, 15.547], [1.516, 9.251, 12.181], [1.627, 2.932, 8.535], [8.802, 3.104, 7.014], [9.868, 9.351, 9.856], [5.395, 8.51, 7.519], [6.852, 3.969, 9.44], [8.65, 2.429, 11.068], [4.489, 6.516, 10.196], [9.749, 0.4, 7.005], [2.838, 5.842, 6.661], [1.572, 3.508, 10.004], [9.634, 5.622, 10.528], [6.146, 5.541, 11.87], [6.639, 9.308, 8.254], [1.596, 1.596, 6.315], [1.336, 3.616, 13.94], [2.412, 4.269, 6.375], [6.365, 9.398, 9.817], [6.364, 1.632, 10.094], [9.667, 7.594, 6.012], [8.064, 9.692, 5.496], [3.078, 5.836, 9.841], [0.899, 9.18, 9.256], [7.376, 5.182, 8.506], [8.553, 5.919, 9.356], [0.037, 3.059, 13.105], [3.008, 4.25, 10.181], [4.594, 6.544, 23.693], [4.264, 8.294, 25.504], [3.116, 10.044, 25.078], [7.073, 4.794, 25.457], [8.538, 4.678, 21.647], [9.517, 8.297, 25.501], [7.116, 10.048, 23.498], [2.275, 1.596, 17.461], [0.452, 1.295, 23.971], [3.147, 8.379, 21.575], [5.709, 4.794, 23.979], [1.093, 6.788, 19.477], [3.119, 3.044, 25.075], [1.821, 4.8, 25.454], [6.098, 10.241, 19.783], [7.122, 6.538, 23.496], [3.614, 6.1, 20.482], [9.9, 8.249, 19.95], [4.592, 3.044, 23.684], [4.59, 10.047, 23.693], [9.843, 6.548, 23.688], [1.819, 1.295, 25.444], [9.516, 4.8, 25.504], [2.136, 10.072, 21.327], [1.913, 6.532, 16.523], [8.372, 6.545, 25.081], [5.707, 1.297, 23.982], [9.514, 1.29, 25.499], [8.37, 3.046, 25.086], [5.94, 4.813, 21.806], [1.866, 3.048, 23.491], [1.936, 2.97, 21.282], [5.056, 4.784, 19.816], [7.122, 3.045, 23.499], [1.78, 4.373, 18.03], [9.842, 3.049, 23.695], [0.99, 9.604, 16.692], [9.958, 1.182, 20.038], [9.836, 10.045, 23.683], [7.075, 8.294, 25.449], [2.442, 9.959, 17.85], [1.866, 10.042, 23.49], [1.871, 6.544, 23.491], [7.468, 3.051, 21.448], [7.549, 6.386, 21.47], [4.261, 1.299, 25.503], [7.391, 10.004, 21.387], [3.118, 6.544, 25.079], [4.135, 5.505, 18.047], [4.731, 1.476, 20.275], [1.953, 6.659, 21.388], [3.091, 8.037, 18.404], [1.165, 4.789, 21.781], [0.635, 8.303, 21.723], [0.457, 4.799, 23.976], [5.189, 1.406, 18.205], [1.823, 8.297, 25.448], [0.659, 1.26, 21.747], [3.616, 3.334, 20.218], [8.37, 10.044, 25.08], [7.072, 1.299, 25.458], [7.488, 6.983, 18.262], [6.121, 3.035, 19.933], [4.263, 4.79, 25.498], [0.456, 8.298, 23.973], [5.704, 8.296, 23.979], [7.051, 4.871, 18.234], [7.563, 6.56, 16.313], [8.608, 2.704, 19.538], [0.909, 2.602, 19.542], [6.104, 8.239, 14.605], [3.184, 1.308, 21.656], [1.553, 5.188, 13.456], [2.472, 6.281, 18.102], [6.606, 4.416, 13.29], [0.922, 10.016, 19.595], [1.004, 2.843, 17.44], [4.712, 8.211, 20.135], [5.772, 10.257, 17.744], [8.539, 1.287, 21.581], [8.519, 8.266, 21.528], [8.082, 3.302, 13.591], [8.892, 8.713, 14.955], [8.216, 3.513, 17.918], [4.256, 9.914, 16.811], [5.991, 8.41, 21.86], [8.833, 10.029, 19.783], [5.616, 4.517, 14.645], [7.614, 7.465, 14.781], [3.54, 10.276, 19.712], [9.769, 4.152, 17.341], [10.094, 1.543, 17.654], [5.972, 1.267, 21.872], [7.217, 10.437, 16.774], [7.541, 2.553, 16.686], [6.02, 8.385, 18.174], [9.077, 8.257, 17.968], [6.207, 6.557, 19.908], [9.456, 9.889, 16.704], [8.785, 6.545, 19.767], [7.758, 5.994, 13.698]]}, "structure_after_r2SCAN": {"cell_angstrom": [10.5, 10.5, 31.0], "elements": "O Si Si O O Si Si O O Si O O O O O O Si Si O O O O O Si O O O O O Si O O Si Si Si O O O O O Si O Si O O Si O Si O O O O O O Si Si Si O Si O Si O O O O O Si Si Si O O O O O Hf O O O O O Hf O Hf O Hf O O O O Hf O O O O O Hf O Hf Hf O Hf O O Hf Hf O O O O Hf O O Hf O O Hf Hf O Hf Hf O Hf Hf O O O Hf O O O O Hf O Hf O O Hf Hf O O O O O O O W W O W Yb W O O O O W O O O O W O O O O O O O O O Yb O O", "tags": "10001001011011011111001100001111101001110010110010011001110010110010011122221221212122121122222112222121121211221221121211111121211221122211111111111111111111111111111111111", "positions_angstrom": [[0.335, 4.586, 10.086], [0.858, 0.258, 6.883], [0.683, 7.931, 6.535], [0.767, 7.976, 8.165], [5.94, 2.977, 12.365], [5.648, 7.048, 6.79], [1.409, 3.101, 6.948], [3.906, 6.254, 12.796], [6.904, 7.275, 5.737], [2.588, 1.662, 12.12], [10.421, 9.368, 12.353], [8.52, 2.298, 8.41], [4.027, 1.52, 11.41], [6.188, 0.215, 12.173], [2.857, 6.079, 8.255], [2.161, 0.186, 12.64], [2.31, 6.437, 12.608], [5.624, 1.614, 11.545], [9.962, 7.058, 11.159], [1.856, 9.072, 10.563], [10.346, 3.455, 6.69], [1.143, 9.414, 6.001], [2.611, 2.732, 13.346], [9.499, 8.619, 11.26], [4.306, 6.373, 6.134], [8.108, 4.556, 7.189], [7.948, 8.412, 7.822], [8.141, 2.042, 5.937], [5.414, 8.22, 11.878], [7.645, 2.569, 9.757], [8.943, 4.776, 11.743], [2.073, 6.419, 10.973], [5.025, 6.681, 11.716], [8.178, 8.204, 6.201], [6.492, 9.314, 11.429], [1.36, 10.481, 8.406], [1.685, 6.778, 6.007], [1.536, 2.237, 11.005], [7.976, 8.74, 11.775], [1.968, 7.968, 13.024], [8.206, 0.493, 6.491], [6.148, 6.028, 7.938], [9.185, 3.286, 12.342], [6.993, 0.261, 7.586], [1.195, 3.382, 15.501], [1.531, 9.278, 12.176], [1.627, 2.932, 8.535], [8.802, 3.104, 7.014], [9.862, 9.329, 9.845], [5.395, 8.51, 7.519], [6.852, 3.969, 9.44], [8.679, 2.399, 11.056], [4.532, 6.471, 10.188], [9.749, 0.4, 7.005], [2.838, 5.842, 6.661], [1.58, 3.503, 10.008], [9.625, 5.609, 10.536], [6.226, 5.628, 11.906], [6.639, 9.308, 8.254], [1.596, 1.596, 6.315], [1.386, 3.659, 13.906], [2.412, 4.269, 6.375], [6.406, 9.42, 9.819], [6.375, 1.643, 10.101], [9.667, 7.594, 6.012], [8.064, 9.692, 5.496], [3.099, 5.837, 9.837], [0.899, 9.18, 9.256], [7.376, 5.182, 8.506], [8.56, 5.915, 9.352], [0.098, 3.09, 13.058], [3.01, 4.253, 10.186], [4.682, 6.723, 23.572], [4.352, 8.473, 25.383], [3.203, 10.223, 24.957], [7.16, 4.973, 25.336], [8.6, 4.851, 21.538], [9.605, 8.476, 25.38], [7.203, 10.227, 23.377], [2.378, 1.747, 17.41], [0.539, 1.473, 23.85], [3.222, 8.553, 21.463], [5.796, 4.972, 23.858], [1.175, 6.971, 19.387], [3.206, 3.223, 24.954], [1.908, 4.979, 25.333], [6.203, 10.444, 19.689], [7.209, 6.717, 23.375], [3.679, 6.288, 20.355], [9.983, 8.409, 19.868], [4.679, 3.223, 23.564], [4.678, 10.226, 23.572], [9.93, 6.727, 23.567], [1.907, 1.473, 25.323], [9.604, 4.979, 25.383], [2.236, 10.252, 21.23], [2.033, 6.697, 16.429], [8.459, 6.724, 24.96], [5.794, 1.476, 23.862], [9.602, 1.469, 25.378], [8.457, 3.224, 24.965], [6.014, 4.997, 21.702], [1.954, 3.227, 23.37], [2.033, 3.14, 21.205], [5.126, 4.964, 19.736], [7.209, 3.224, 23.379], [1.888, 4.542, 17.949], [9.93, 3.227, 23.575], [1.09, 9.764, 16.623], [10.032, 1.345, 19.959], [9.924, 10.224, 23.562], [7.163, 8.473, 25.329], [2.533, 10.118, 17.782], [1.954, 10.22, 23.37], [1.958, 6.723, 23.37], [7.544, 3.22, 21.341], [7.63, 6.562, 21.37], [4.348, 1.478, 25.383], [7.489, 10.179, 21.29], [3.206, 6.722, 24.958], [4.256, 5.67, 17.955], [4.824, 1.663, 20.17], [2.033, 6.839, 21.288], [3.186, 8.218, 18.327], [1.271, 4.965, 21.676], [0.719, 8.469, 21.621], [0.545, 4.978, 23.856], [5.286, 1.595, 18.107], [1.91, 8.475, 25.327], [0.757, 1.433, 21.645], [3.698, 3.523, 20.148], [8.457, 10.223, 24.959], [7.16, 1.478, 25.338], [7.567, 7.17, 18.196], [6.198, 3.232, 19.822], [4.35, 4.969, 25.378], [0.543, 8.477, 23.852], [5.792, 8.475, 23.858], [7.16, 5.073, 18.116], [7.561, 6.797, 16.247], [8.667, 2.843, 19.449], [0.977, 2.789, 19.472], [6.267, 8.384, 14.382], [3.276, 1.484, 21.539], [1.574, 5.228, 13.426], [2.584, 6.453, 18.025], [6.732, 4.467, 13.296], [1.026, 10.186, 19.506], [1.096, 2.991, 17.424], [4.801, 8.381, 20.042], [5.868, 10.435, 17.653], [8.627, 1.464, 21.493], [8.602, 8.441, 21.429], [8.151, 3.264, 13.61], [9.059, 8.818, 14.896], [8.3, 3.684, 17.83], [4.339, 10.09, 16.726], [6.084, 8.596, 21.75], [8.938, 10.198, 19.713], [5.712, 4.584, 14.643], [7.761, 7.592, 14.668], [3.646, 10.452, 19.62], [9.883, 4.293, 17.265], [10.174, 1.673, 17.621], [6.061, 1.464, 21.76], [7.323, 10.582, 16.663], [7.619, 2.709, 16.596], [6.106, 8.566, 18.105], [9.156, 8.425, 17.9], [6.29, 6.724, 19.816], [9.555, 10.049, 16.655], [8.868, 6.72, 19.685], [7.927, 5.996, 13.729]]}, "run_times": ["melt and quench of 2 cells with the learned potential PET-MAD, 64 runs (173 atoms): 2,274 to 6,916 s each on 4 vCPUs (AMD EPYC, Intel Xeon).", "r²SCAN relaxation in VASP, 128 runs (173 atoms): 1,358 to 14,206 s each on 16 vCPUs (AMD EPYC, Intel Xeon).", "HSE06 single point in VASP, 4 runs (173 atoms): 2,264 to 3,886 s each on 16 vCPUs (AMD EPYC, Intel Xeon)."]}